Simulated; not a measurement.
{"series": "The ions of MoF₂₋ₙ(NH2)ₙ, in the gas", "what_changes": "the number of F ligands that NH2 replaces, n", "about": "These values are gathered from the members' own records, and the series may have further members that aren't given here. A pair of members is compared in the methods that have both. The methods disagree on it if two put it in opposite orders, each by more than any stated margin, and it's otherwise too close to tell if one is within that margin. Signs are counted likewise. A percentage is null where the mean size is within the margin. Agreement between methods doesn't show that they're right.", "quantities": [{"quantity": "the vertical ionisation energy, in eV", "methods_and_checks": ["Single points in PySCF, in a triple-zeta basis with diffuse functions (quadruple zeta for CCSD(T)), on ωB97X-D3(BJ) structures, with a shared spin–orbit shift and, unless the value is vertical, zero-point energy. A member may never have been made. The check that follows covers only the members that are marked as within it. On 24 measured vertical ionisation energies of transition metals' compounds (d⁰ and d¹⁰ halides and oxides, metallocenes and two carbonyls), ωB97M-V is off by a mean of 0.22 eV (2.3%), which passes the limit of 5% that was set beforehand, as do its trends."], "members": [{"member": "MoF2", "ωB97M-V": 8.83, "PBE0-D3(BJ)": 8.97, "r²SCAN-D4": 9.04, "B2GP-PLYP-D3(BJ)": 8.9, "CCSD(T)": 8.99}, {"member": "MoF(NH2)", "ωB97M-V": 7.96, "PBE0-D3(BJ)": 8.07, "r²SCAN-D4": 8.15, "B2GP-PLYP-D3(BJ)": 8.04, "CCSD(T)": 8.11}, {"member": "Mo(NH2)2", "ωB97M-V": 7.19, "PBE0-D3(BJ)": 7.22, "r²SCAN-D4": 7.23, "B2GP-PLYP-D3(BJ)": 7.21, "CCSD(T)": 7.27}], "agreement": {"margin": 0.05, "all methods": {"on_each_member's_sign": {"agree": 3, "disagree": 0}, "on_each_pair's_order": {"agree": 3, "disagree": 0}}, "PBE0-D3(BJ) against ωB97M-V": {"on_each_member's_sign": {"agree": 3, "disagree": 0}, "on_each_pair's_order": {"agree": 3, "disagree": 0}, "mean_difference": 0.0933, "mean_absolute_difference_as_percent_of_the_mean_size": 1.2, "mean_absolute_difference_in_changes_between_members_as_percent_of_their_mean_size": 6.7}, "r²SCAN-D4 against ωB97M-V": {"on_each_member's_sign": {"agree": 3, "disagree": 0}, "on_each_pair's_order": {"agree": 3, "disagree": 0}, "mean_difference": 0.147, "mean_absolute_difference_as_percent_of_the_mean_size": 1.8, "mean_absolute_difference_in_changes_between_members_as_percent_of_their_mean_size": 10.4}, "B2GP-PLYP-D3(BJ) against ωB97M-V": {"on_each_member's_sign": {"agree": 3, "disagree": 0}, "on_each_pair's_order": {"agree": 3, "disagree": 0}, "mean_difference": 0.0567, "mean_absolute_difference_as_percent_of_the_mean_size": 0.7, "mean_absolute_difference_in_changes_between_members_as_percent_of_their_mean_size": 3.7}, "CCSD(T) against ωB97M-V": {"on_each_member's_sign": {"agree": 3, "disagree": 0}, "on_each_pair's_order": {"agree": 3, "disagree": 0}, "mean_difference": 0.13, "mean_absolute_difference_as_percent_of_the_mean_size": 1.6, "mean_absolute_difference_in_changes_between_members_as_percent_of_their_mean_size": 4.9}}}, {"quantity": "the adiabatic ionisation energy, in eV", "methods_and_checks": ["Single points in PySCF, in a triple-zeta basis with diffuse functions (quadruple zeta for CCSD(T)), on ωB97X-D3(BJ) structures, with a shared spin–orbit shift and, unless the value is vertical, zero-point energy. A member may never have been made. Each ion has the lowest form that any start reached. Other isomers weren't searched for, and may lie lower. The check that follows covers only the members that are marked as within it. On 23 measured adiabatic ionisation energies of transition metals' compounds (small oxides, carbonyls, Cp compounds and three monofluorides), ωB97M-V is off by a mean of 0.22 eV (2.9%), which passes the limit of 5% that was set beforehand, as do its trends."], "members": [{"member": "MoF2", "ωB97M-V": 8.67, "PBE0-D3(BJ)": 8.78, "r²SCAN-D4": 8.89, "B2GP-PLYP-D3(BJ)": 8.75, "CCSD(T)": 8.84}, {"member": "MoF(NH2)", "ωB97M-V": 7.69, "PBE0-D3(BJ)": 7.71, "r²SCAN-D4": 7.63, "B2GP-PLYP-D3(BJ)": 7.7, "CCSD(T)": 7.75}, {"member": "Mo(NH2)2", "ωB97M-V": 6.84, "PBE0-D3(BJ)": 6.82, "r²SCAN-D4": 6.78, "B2GP-PLYP-D3(BJ)": 6.8, "CCSD(T)": 6.9}], "agreement": {"margin": 0.05, "all methods": {"on_each_member's_sign": {"agree": 3, "disagree": 0}, "on_each_pair's_order": {"agree": 3, "disagree": 0}}, "PBE0-D3(BJ) against ωB97M-V": {"on_each_member's_sign": {"agree": 3, "disagree": 0}, "on_each_pair's_order": {"agree": 3, "disagree": 0}, "mean_difference": 0.0367, "mean_absolute_difference_as_percent_of_the_mean_size": 0.6, "mean_absolute_difference_in_changes_between_members_as_percent_of_their_mean_size": 7.1}, "r²SCAN-D4 against ωB97M-V": {"on_each_member's_sign": {"agree": 3, "disagree": 0}, "on_each_pair's_order": {"agree": 3, "disagree": 0}, "mean_difference": 0.0333, "mean_absolute_difference_as_percent_of_the_mean_size": 1.5, "mean_absolute_difference_in_changes_between_members_as_percent_of_their_mean_size": 15.3}, "B2GP-PLYP-D3(BJ) against ωB97M-V": {"on_each_member's_sign": {"agree": 3, "disagree": 0}, "on_each_pair's_order": {"agree": 3, "disagree": 0}, "mean_difference": 0.0167, "mean_absolute_difference_as_percent_of_the_mean_size": 0.6, "mean_absolute_difference_in_changes_between_members_as_percent_of_their_mean_size": 6.6}, "CCSD(T) against ωB97M-V": {"on_each_member's_sign": {"agree": 3, "disagree": 0}, "on_each_pair's_order": {"agree": 3, "disagree": 0}, "mean_difference": 0.0967, "mean_absolute_difference_as_percent_of_the_mean_size": 1.3, "mean_absolute_difference_in_changes_between_members_as_percent_of_their_mean_size": 6.0}}}, {"quantity": "the adiabatic electron affinity, in eV", "methods_and_checks": ["Single points in PySCF, in a triple-zeta basis with diffuse functions (quadruple zeta for CCSD(T)), on ωB97X-D3(BJ) structures, with a shared spin–orbit shift and, unless the value is vertical, zero-point energy. A member may never have been made. Each ion has the lowest form that any start reached. Other isomers weren't searched for, and may lie lower. The check that follows covers only the members that are marked as within it. On 36 measured adiabatic electron affinities of transition metals' compounds (mostly oxides and carbonyls, with only two halides), ωB97M-V is off by a mean of 0.20 eV (9.8%), which passes the limit of 12% that was set beforehand, as do its trends."], "members": [{"member": "MoF2", "note": "The quartet of MoF2⁻ lies too close to its sextet to be sure of its spin.", "ωB97M-V": 1.29, "PBE0-D3(BJ)": 1.39, "r²SCAN-D4": 1.34, "B2GP-PLYP-D3(BJ)": 1.36, "CCSD(T)": 1.43}, {"member": "MoF(NH2)", "note": "The methods disagree on the spin of MoF(NH2)⁻: the sextet is lower in PBE0-D3(BJ) and r²SCAN-D4, by up to 0.07 eV. The relaxed MoF(NH2)⁻ is taken as the quartet in every method. In the reference determinant of B2GP-PLYP-D3(BJ), MoF(NH2)⁻ is a mixture of spins (⟨S²⟩ is 4.06, against 3.75 for a pure quartet), which makes B2GP-PLYP-D3(BJ) less sure.", "ωB97M-V": 0.83, "PBE0-D3(BJ)": 0.54, "r²SCAN-D4": 0.46, "B2GP-PLYP-D3(BJ)": 0.71, "CCSD(T)": 0.83}, {"member": "Mo(NH2)2", "note": "In the reference determinant of B2GP-PLYP-D3(BJ), Mo(NH2)2⁻ is a mixture of spins (⟨S²⟩ is 4.19, against 3.75 for a pure quartet), which makes B2GP-PLYP-D3(BJ) less sure.", "ωB97M-V": 0.54, "PBE0-D3(BJ)": 0.3, "r²SCAN-D4": 0.26, "B2GP-PLYP-D3(BJ)": 0.42, "CCSD(T)": 0.58}], "agreement": {"margin": 0.05, "all methods": {"on_each_member's_sign": {"agree": 3, "disagree": 0}, "on_each_pair's_order": {"agree": 3, "disagree": 0}}, "PBE0-D3(BJ) against ωB97M-V": {"on_each_member's_sign": {"agree": 3, "disagree": 0}, "on_each_pair's_order": {"agree": 3, "disagree": 0}, "mean_difference": -0.143, "mean_absolute_difference_as_percent_of_the_mean_size": 23.7, "mean_absolute_difference_in_changes_between_members_as_percent_of_their_mean_size": 52.0}, "r²SCAN-D4 against ωB97M-V": {"on_each_member's_sign": {"agree": 3, "disagree": 0}, "on_each_pair's_order": {"agree": 3, "disagree": 0}, "mean_difference": -0.2, "mean_absolute_difference_as_percent_of_the_mean_size": 26.3, "mean_absolute_difference_in_changes_between_members_as_percent_of_their_mean_size": 56.0}, "B2GP-PLYP-D3(BJ) against ωB97M-V": {"on_each_member's_sign": {"agree": 3, "disagree": 0}, "on_each_pair's_order": {"agree": 3, "disagree": 0}, "mean_difference": -0.0567, "mean_absolute_difference_as_percent_of_the_mean_size": 11.7, "mean_absolute_difference_in_changes_between_members_as_percent_of_their_mean_size": 25.3}, "CCSD(T) against ωB97M-V": {"on_each_member's_sign": {"agree": 3, "disagree": 0}, "on_each_pair's_order": {"agree": 3, "disagree": 0}, "mean_difference": 0.06, "mean_absolute_difference_as_percent_of_the_mean_size": 6.8, "mean_absolute_difference_in_changes_between_members_as_percent_of_their_mean_size": 18.7}}}, {"quantity": "the peak of the total cross section for ionisation by electrons, in Å²", "methods_and_checks": ["The binary-encounter-Bethe (BEB) model, on PySCF's Hartree–Fock orbitals with its threshold moved to DFT's ionisation energy, or on G₀W₀'s levels from ωB97X-D3(BJ). Both have core potentials beyond Ne. On 1 measured peak cross section of a transition metal's compound, BEB on Hartree–Fock's levels is off by 0.30 Å² (2.0%), but that is too few to judge."], "members": [{"member": "MoF2", "BEB on Hartree–Fock's levels": 6.38, "BEB on G₀W₀'s levels": 7.78}, {"member": "MoF(NH2)", "BEB on Hartree–Fock's levels": 8.34, "BEB on G₀W₀'s levels": 9.97}, {"member": "Mo(NH2)2", "BEB on Hartree–Fock's levels": 10.7, "BEB on G₀W₀'s levels": 12.7}], "agreement": {"BEB on G₀W₀'s levels against BEB on Hartree–Fock's levels": {"on_each_member's_sign": {"agree": 3, "disagree": 0}, "on_each_pair's_order": {"agree": 3, "disagree": 0}, "mean_difference": 1.68, "mean_absolute_difference_as_percent_of_the_mean_size": 19.8, "mean_absolute_difference_in_changes_between_members_as_percent_of_their_mean_size": 13.9}}}, {"quantity": "the mean static electronic polarisability, in Å³", "methods_and_checks": ["ωB97M-V without its VV10 term, in PySCF, with all electrons in x2c-TZVPPall and diffuse functions. The polarisability is the electronic part alone, from the dipole in small static fields. The check that follows covers only the members that are marked as within it. On 16 measured polarisabilities (of hydrides, halides, three metallocenes and OsO4), ωB97M-V is off by a mean of 0.31 Å³ (3.6%), which passes the limit of 6% that was set beforehand, as do its trends."], "members": [{"member": "MoF2", "ωB97M-V": 6.54}, {"member": "MoF(NH2)", "ωB97M-V": 8.53}, {"member": "Mo(NH2)2", "ωB97M-V": 10.8}]}]}